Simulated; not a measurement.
{"formula": "Tl3U3TcS8", "space_group": "R-3m", "property": "band gap", "method": {"name": "HSE06, without phonons or spin–orbit coupling", "program": "dft", "known_error": "In our tests HSE06 left no gap in two magnets that are measured to have one of about 1 eV or more."}, "notes": ["The calculation keeps the crystal's symmetry, so it could miss a gap that needs orbitals or charges to order, or atoms to pair.", "Spin–orbit coupling, which is left out, can open a gap in a partly filled 4d or 5d shell.", "The remaining notes are on the crystal's structure and ground state.", "A partly filled 5f shell has several states in r²SCAN, and a calculation can end in one that is up to 0.1 eV per atom above the lowest, with another gap and another ranking of the magnetic orders.", "The ground state's moments on uranium are the spins alone, without the orbital moments that spin–orbit coupling brings. The real moments on uranium, and their order, may be quite different, or they may vanish.", "r²SCAN puts the filled 5f levels of uranium too high and the empty ones too low, which can close a gap.", "The ground state's band edges weren't searched for again with spin–orbit coupling, so its gap with that may be too wide. The ground state's two gaps alone don't show whether spin–orbit coupling has inverted the bands.", "r²SCAN+rVV10 can give a metal moments that are too large, or that the real one lacks, and can choose the wrong order."], "caution": "The crystal's structure or ground state is in some doubt; see the notes after the results.", "values": {"band_gap_eV": 0.0}, "structure": {"cell": {"a": 7.693, "c": 23.017}, "sites": [["Tl", "9d", 0.5, 0, 0.5], ["U", "9e", 0.5, 0, 0], ["Tc", "3a", 0, 0, 0], ["S", "6c", 0, 0, 0.2643], ["S", "18h", 0.1541, 0.8459, 0.0632]], "relaxed_in": "r²SCAN+rVV10", "starting_structure": "a calculated one from the Alexandria database"}, "ground_state": {"method": "r²SCAN+rVV10", "program": "dft", "energy_above_hull_meV_per_atom": 119, "band_gap_eV": 0.0, "band_gap_with_spin_orbit_eV": 0.05, "magnetic_order": "antiferromagnetic", "kind_of_order_is_decided_in_this_method": false}, "notes_on_the_results": {"notes": ["The remaining notes are on the crystal's structure and ground state.", "The magnetic order is undecided, since the lowest states are too close to rank with confidence."]}, "run_times": {"this_property": ["HSE06 single point with band energies (30 atoms, 25 k-points, bands at 6 k-points, spin-polarised): 14 min on 32 vCPUs (AMD EPYC).", "PBEsol+U single point, 7 runs (30 atoms, 4 k-points, spin-polarised): 19 to 56 s each on 4 vCPUs (AMD EPYC), summing to 4.7 min.", "PBEsol+U search for the lowest filling of the orbitals (30 atoms, 4 k-points, spin-polarised, light settings): 3.4 min on 4 vCPUs (AMD EPYC).", "HSE06 single point with band energies, with its SCF unconverged, 6 runs (30 atoms, 25 k-points, bands at 6 k-points, spin-polarised): 3.3 to 5.3 min each on 32 vCPUs (AMD EPYC), summing to 25 min.", "Together these used 21 vCPU-hours."]}}